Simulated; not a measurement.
{"formula": "Ca2Au3Sn2", "space_group": "R-3m", "property": "plasma frequency and Fermi velocity", "method": {"name": "r²SCAN", "program": "The DFT code and BoltzTraP2 26.3.1", "known_error": "In our tests on 28 metals, its plasma frequencies missed the measured ones by 13% in the median and were mostly too high, most of all in the magnets Fe and FeSn, at 1.7 and 2.6 times the measured."}, "notes": ["BoltzTraP2 interpolated the bands from 1456 irreducible k-points. The sums over the Fermi surface are at 300 K, without spin–orbit coupling. The plasma frequency is Drude's, unscreened. All electrons are taken to have one mean free path λ, which isn't calculated. Correlations that make electrons heavier are left out."], "structure": {"cell": {"a": 4.804, "c": 48.054}, "sites": [["Ca", "3a", 0, 0, 0], ["Ca", "3b", 0, 0, 0.5], ["Ca", "6c", 0, 0, 0.0765], ["Au", "6c", 0, 0, 0.1405], ["Au", "6c", 0, 0, 0.2973], ["Au", "6c", 0, 0, 0.4348], ["Sn", "6c", 0, 0, 0.2069], ["Sn", "6c", 0, 0, 0.3747]], "relaxed_in": "r²SCAN", "starting_structure": "a calculated one, made by putting other elements into a structure from the Materials Project or the Crystallography Open Database and relaxing it with the learned potential PET-OMat"}, "values": {"plasma_frequency_eV": 3.7, "rms_fermi_velocity_1e5_m_per_s": 5.98, "resistivity_times_mean_free_path_1e-16_ohm_m2": 23.7, "lowest_plasma_frequency_eV": 3.04, "highest_plasma_frequency_eV": 3.99, "resistivity_times_mean_free_path_along_best_axis_1e-16_ohm_m2": 20.6, "resistivity_times_mean_free_path_along_worst_axis_1e-16_ohm_m2": 34.0}, "ground_state": {"method": "r²SCAN", "program": "dft", "energy_above_hull_meV_per_atom": 8, "magnetic_order": "none"}, "notes_on_the_results": {"notes": ["The plasma frequency is 3.99 eV in the ab plane and 3.04 along c, with a root mean square of 3.70. On their own k-mesh, these sums have 0.33 states per eV and atom at the Fermi level.", "The resistivity times λ is 20.6 × 10⁻¹⁶ Ω m² in the ab plane and 34.0 along c, with a harmonic mean of 23.7."]}, "run_times": {"this_property": ["r²SCAN single point with band energies (14 atoms, 128 k-points, bands at 30 k-points): 24 s on 4 vCPUs (AMD EPYC).", "r²SCAN single point with band energies, 9 runs (14 atoms, 128 k-points): from 18 s (bands at 88 k-points) to 51 s (bands at 320 k-points) on 16 vCPUs (AMD EPYC), summing to 6.0 min.", "BoltzTraP2, band interpolation and Boltzmann transport, 5 runs (14 atoms, 10 bands): from 5 s (30 irreducible k-points) to 21 s (1,456 irreducible k-points) on 4 vCPUs (AMD EPYC), summing to 45 s.", "Together these used 1.7 vCPU-hours."]}}